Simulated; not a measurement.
{"formula": "Sc2Zr3Al3", "space_group": "Pm", "property": "magnetic moments under pressure", "method": {"name": "r²SCAN, from cells of slightly less and more volume with the shape and atoms relaxed, at 0 K", "program": "dft", "known_error": "In our tests of r²SCAN on three strongly magnetic metals, the net moment's fall with pressure was within 12% of the measured one in two of them, but three times too small in YFe₂, and in 29 crystals whose d ln m/d ln V was 1 or more, another meta-GGA found no magnetic order in half, and typically differed by a factor of two in the rest."}, "notes": ["The remaining notes are on the crystal's structure and ground state.", "r²SCAN can give a metal moments that are too large, or that the real one lacks, and can choose the wrong order."], "structure": {"cell": {"a": 5.946, "b": 4.886, "c": 6.021, "beta": 110.35}, "sites": [["Sc", "1a", 0, 0, 0], ["Sc", "1b", 0.2492, 0.5, 0.7594], ["Zr", "1a", 0.4792, 0, 0.4928], ["Zr", "1a", 0.9619, 0, 0.4821], ["Zr", "1b", 0.6924, 0.5, 0.2438], ["Al", "1a", 0.5002, 0, -0.0017], ["Al", "1b", 0.1863, 0.5, 0.2591], ["Al", "1b", 0.7559, 0.5, 0.747]], "relaxed_in": "r²SCAN", "starting_structure": "a calculated one from the Open Quantum Materials Database"}, "values": {"log_moment_slope_with_log_volume": 1.37, "hydrostatic_bulk_modulus_GPa": 89.0}, "ground_state": {"method": "r²SCAN", "program": "dft", "energy_above_hull_meV_per_atom": 98, "magnetic_order": "antiferromagnetic"}, "notes_on_the_results": {"notes": ["With 2% less and more volume (steps of 0.02 in ln V), and the shape and atoms relaxed, in the same magnetic order, the pressure changes by +1.84 and −1.71 GPa, which is a bulk modulus of 89.0 GPa. Each 1% of volume changes a by 0.36%, b by 0.28% and c by 0.34%, and the angles too.", "The integral of the spin density's size, which is 0.24 μB per atom, changes by −2.81% when squeezed and by +2.68% when stretched, so d ln m/d ln V is 1.37."]}, "run_times": {"this_property": ["r²SCAN relaxation in a fixed cell, 9 runs (16 atoms, 280 k-points, spin-polarised): from 75 s (3 steps) to 3.2 min (4 steps) on 16 vCPUs (Intel Xeon), summing to 20 min."]}}